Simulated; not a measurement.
{"series": "On fluorinated wurtzite ZnO(10-10), with 11.9 F per nm², a reagent hands one I to one Zn atom, and leaves with one of the surface's halogen atoms", "what_changes": "the reagent", "about": "These values are gathered from the members' own records, and the series may have further members that aren't given here. A pair of members is compared in the methods that have both. The methods disagree on it if two put it in opposite orders, each by more than any stated margin, and it's otherwise too close to tell if one is within that margin. Signs are counted likewise. A percentage is null where the mean size is within the margin. Agreement between methods doesn't show that they're right.", "quantities": [{"quantity": "the barrier from the lowest earlier minimum on the surface to the saddle, in eV", "methods_and_checks": ["A model of a step in thermal atomic layer etching. Materials and reagents are varied systematically, so this pair needn't be a known or workable etch. A star marks what is bound to the surface. Each gas is the one written molecule, though some would condense or form dimers, as those of Al and Ga do strongly. Plane-wave PAW DFT on slabs in the DFT code, with no zero-point terms. A learned potential proposed the structures, r²SCAN+rVV10 converged them, and any other method is a single point on those. This sort missed our check against the temperatures at which chlorosilanes begin to exchange Cl for F on fluoride powders, which tests only an order. Over 14 cases, the path's highest point over the free reagent in r²SCAN+rVV10 put 16 of 22 like pairs (73%) in the measured order, where the mark was 75% and chance gives 50%. No other reagent or sort of surface was tested. Si(CH₃)₄, which doesn't react, lay above SiCl₄ on 5 of the 5 fluorides that have both values, where the mark was 5 of 6. No single step's measured barrier was found. RPBE has no dispersion term, so can put a state that dispersion binds, as it does a large adsorbed molecule, far too high. The methods' agreement is therefore also counted without it. A search with twice the effort and another seed led DFT to a highest saddle or a product over 0.1 eV lower in 8 of 28 repeated cases (by up to 1.19 eV), and to another sort of outcome in 3. On bare oxides alone, it found a lower one in 4 of 7. "], "members": [{"member": "BI₃", "note": "F* + BI₃ → I* + BFI₂. B goes to a bridging F that isn't bonded to that Zn atom. The B–F bond forms before the path's start. Any barrier on the way into that adduct is unknown. The path starts after a move of one of the surface's F, whose barrier is unknown. In r²SCAN+rVV10 this path's own products lie 0.5 eV above the saddle. It's on the prepared surface, which can rebuild to a lower form. Its own record lists a doubt.", "r²SCAN+rVV10": 0.11, "HSE06-D3(BJ)": 0.2, "rev-vdW-DF2": 0.16, "RPBE": 0.21, "ωB97M-V": 0.12}, {"member": "HI", "note": "F* + HI → I* + HF. H goes to a bridging F of the same Zn atom. It's on the prepared surface, which can rebuild to a lower form. Its own record lists a doubt.", "r²SCAN+rVV10": 0.07, "HSE06-D3(BJ)": 0.1, "rev-vdW-DF2": 0.1, "RPBE": 0.18, "ωB97M-V": 0.19}, {"member": "SiI(CH₃)₃", "note": "F* + SiI(CH₃)₃ → I* + SiF(CH₃)₃. Si goes to a bridging F of the same Zn atom. The path starts after a move of one of the surface's F, whose barrier is unknown. It's on the prepared surface, which can rebuild to a lower form. Its own record lists a doubt.", "r²SCAN+rVV10": 0.43, "HSE06-D3(BJ)": 0.38, "rev-vdW-DF2": 0.33, "RPBE": 0.36, "ωB97M-V": 0.4}, {"member": "SiI₄", "note": "F* + SiI₄ → I* + SiFI₃. Si goes to a bridging F of the same Zn atom. It's on the prepared surface, which can rebuild to a lower form. Its own record lists a doubt.", "r²SCAN+rVV10": 0.27, "HSE06-D3(BJ)": 0.31, "rev-vdW-DF2": 0.31, "RPBE": 0.63}], "agreement": {"margin": 0.03, "all methods but RPBE": {"on_each_member's_sign": {"agree": 4, "disagree": 0}, "on_each_pair's_order": {"agree": 4, "disagree": 1, "too_close_to_tell": 1}}, "all methods": {"on_each_member's_sign": {"agree": 4, "disagree": 0}, "on_each_pair's_order": {"agree": 4, "disagree": 2}}, "HSE06-D3(BJ) against r²SCAN+rVV10": {"on_each_member's_sign": {"agree": 4, "disagree": 0}, "on_each_pair's_order": {"agree": 6, "disagree": 0}, "mean_difference": 0.0275, "mean_absolute_difference_as_percent_of_the_mean_size": 23.9, "mean_absolute_difference_in_changes_between_members_as_percent_of_their_mean_size": 34.7}, "rev-vdW-DF2 against r²SCAN+rVV10": {"on_each_member's_sign": {"agree": 4, "disagree": 0}, "on_each_pair's_order": {"agree": 5, "disagree": 0, "too_close_to_tell": 1}, "mean_difference": 0.005, "mean_absolute_difference_as_percent_of_the_mean_size": 25.0, "mean_absolute_difference_in_changes_between_members_as_percent_of_their_mean_size": 37.1}, "ωB97M-V against r²SCAN+rVV10": {"on_each_member's_sign": {"agree": 3, "disagree": 0}, "on_each_pair's_order": {"agree": 2, "disagree": 1}, "mean_difference": 0.0333, "mean_absolute_difference_as_percent_of_the_mean_size": 26.2, "mean_absolute_difference_in_changes_between_members_as_percent_of_their_mean_size": 41.7}, "RPBE against r²SCAN+rVV10": {"on_each_member's_sign": {"agree": 4, "disagree": 0}, "on_each_pair's_order": {"agree": 4, "disagree": 1, "too_close_to_tell": 1}, "mean_difference": 0.125, "mean_absolute_difference_as_percent_of_the_mean_size": 72.7, "mean_absolute_difference_in_changes_between_members_as_percent_of_their_mean_size": 104.8}}}, {"quantity": "the saddle's energy from the gas, in eV", "methods_and_checks": ["A model of a step in thermal atomic layer etching. Materials and reagents are varied systematically, so this pair needn't be a known or workable etch. A star marks what is bound to the surface. Each gas is the one written molecule, though some would condense or form dimers, as those of Al and Ga do strongly. Plane-wave PAW DFT on slabs in the DFT code, with no zero-point terms. A learned potential proposed the structures, r²SCAN+rVV10 converged them, and any other method is a single point on those. This sort missed our check against the temperatures at which chlorosilanes begin to exchange Cl for F on fluoride powders, which tests only an order. Over 14 cases, the path's highest point over the free reagent in r²SCAN+rVV10 put 16 of 22 like pairs (73%) in the measured order, where the mark was 75% and chance gives 50%. No other reagent or sort of surface was tested. Si(CH₃)₄, which doesn't react, lay above SiCl₄ on 5 of the 5 fluorides that have both values, where the mark was 5 of 6. No single step's measured barrier was found. RPBE has no dispersion term, so can put a state that dispersion binds, as it does a large adsorbed molecule, far too high. The methods' agreement is therefore also counted without it. A search with twice the effort and another seed led DFT to a highest saddle or a product over 0.1 eV lower in 8 of 28 repeated cases (by up to 1.19 eV), and to another sort of outcome in 3. On bare oxides alone, it found a lower one in 4 of 7. "], "members": [{"member": "BI₃", "note": "F* + BI₃ → I* + BFI₂. B goes to a bridging F that isn't bonded to that Zn atom. The B–F bond forms before the path's start. Any barrier on the way into that adduct is unknown. The path starts after a move of one of the surface's F, whose barrier is unknown. In r²SCAN+rVV10 this path's own products lie 0.5 eV above the saddle. It's on the prepared surface, which can rebuild to a lower form. Its own record lists a doubt.", "r²SCAN+rVV10": -1.4, "HSE06-D3(BJ)": -1.4, "rev-vdW-DF2": -1.0, "RPBE": 0.44, "ωB97M-V": -1.36}, {"member": "HI", "note": "F* + HI → I* + HF. H goes to a bridging F of the same Zn atom. It's on the prepared surface, which can rebuild to a lower form. Its own record lists a doubt.", "r²SCAN+rVV10": -0.37, "HSE06-D3(BJ)": -0.31, "rev-vdW-DF2": -0.18, "RPBE": 0.51, "ωB97M-V": -0.17}, {"member": "SiI(CH₃)₃", "note": "F* + SiI(CH₃)₃ → I* + SiF(CH₃)₃. Si goes to a bridging F of the same Zn atom. The path starts after a move of one of the surface's F, whose barrier is unknown. It's on the prepared surface, which can rebuild to a lower form. Its own record lists a doubt.", "r²SCAN+rVV10": -0.41, "HSE06-D3(BJ)": -0.36, "rev-vdW-DF2": -0.2, "RPBE": 1.14, "ωB97M-V": -0.37}, {"member": "SiI₄", "note": "F* + SiI₄ → I* + SiFI₃. Si goes to a bridging F of the same Zn atom. It's on the prepared surface, which can rebuild to a lower form. Its own record lists a doubt.", "r²SCAN+rVV10": -0.44, "HSE06-D3(BJ)": -0.54, "rev-vdW-DF2": -0.2, "RPBE": 1.21}], "agreement": {"margin": 0.03, "all methods but RPBE": {"on_each_member's_sign": {"agree": 4, "disagree": 0}, "on_each_pair's_order": {"agree": 3, "disagree": 0, "too_close_to_tell": 3}}, "all methods": {"on_each_member's_sign": {"agree": 0, "disagree": 4}, "on_each_pair's_order": {"agree": 3, "disagree": 3}}, "HSE06-D3(BJ) against r²SCAN+rVV10": {"on_each_member's_sign": {"agree": 4, "disagree": 0}, "on_each_pair's_order": {"agree": 5, "disagree": 0, "too_close_to_tell": 1}, "mean_difference": 0.0025, "mean_absolute_difference_as_percent_of_the_mean_size": 8.0, "mean_absolute_difference_in_changes_between_members_as_percent_of_their_mean_size": 17.0}, "rev-vdW-DF2 against r²SCAN+rVV10": {"on_each_member's_sign": {"agree": 4, "disagree": 0}, "on_each_pair's_order": {"agree": 3, "disagree": 0, "too_close_to_tell": 3}, "mean_difference": 0.26, "mean_absolute_difference_as_percent_of_the_mean_size": 39.7, "mean_absolute_difference_in_changes_between_members_as_percent_of_their_mean_size": 21.2}, "ωB97M-V against r²SCAN+rVV10": {"on_each_member's_sign": {"agree": 3, "disagree": 0}, "on_each_pair's_order": {"agree": 3, "disagree": 0}, "mean_difference": 0.0933, "mean_absolute_difference_as_percent_of_the_mean_size": 12.8, "mean_absolute_difference_in_changes_between_members_as_percent_of_their_mean_size": 15.5}, "RPBE against r²SCAN+rVV10": {"on_each_member's_sign": {"agree": 0, "disagree": 4}, "on_each_pair's_order": {"agree": 3, "disagree": 2, "too_close_to_tell": 1}, "mean_difference": 1.48, "mean_absolute_difference_as_percent_of_the_mean_size": 226.0, "mean_absolute_difference_in_changes_between_members_as_percent_of_their_mean_size": 95.5}}}, {"quantity": "the adsorption energy, in eV", "methods_and_checks": ["A model of a step in thermal atomic layer etching. Materials and reagents are varied systematically, so this pair needn't be a known or workable etch. A star marks what is bound to the surface. Each gas is the one written molecule, though some would condense or form dimers, as those of Al and Ga do strongly. Plane-wave PAW DFT on slabs in the DFT code, with no zero-point terms. A learned potential proposed the structures, r²SCAN+rVV10 converged them, and any other method is a single point on those. This sort missed our check against the temperatures at which chlorosilanes begin to exchange Cl for F on fluoride powders, which tests only an order. Over 14 cases, the path's highest point over the free reagent in r²SCAN+rVV10 put 16 of 22 like pairs (73%) in the measured order, where the mark was 75% and chance gives 50%. No other reagent or sort of surface was tested. Si(CH₃)₄, which doesn't react, lay above SiCl₄ on 5 of the 5 fluorides that have both values, where the mark was 5 of 6. No single step's measured barrier was found. RPBE has no dispersion term, so can put a state that dispersion binds, as it does a large adsorbed molecule, far too high. The methods' agreement is therefore also counted without it. A search with twice the effort and another seed led DFT to a highest saddle or a product over 0.1 eV lower in 8 of 28 repeated cases (by up to 1.19 eV), and to another sort of outcome in 3. On bare oxides alone, it found a lower one in 4 of 7. "], "members": [{"member": "BI₃", "note": "F* + BI₃ → I* + BFI₂. The gas is bound as an adduct, by its B to the surface's F. It's on the prepared surface, which can rebuild to a lower form. Its own record lists a doubt.", "r²SCAN+rVV10": -1.51, "HSE06-D3(BJ)": -1.6, "rev-vdW-DF2": -1.16, "RPBE": 0.23, "ωB97M-V": -1.48}, {"member": "HI", "note": "F* + HI → I* + HF. It's on the prepared surface, which can rebuild to a lower form. Its own record lists a doubt.", "r²SCAN+rVV10": -0.44, "HSE06-D3(BJ)": -0.41, "rev-vdW-DF2": -0.29, "RPBE": 0.34, "ωB97M-V": -0.36}, {"member": "SiI(CH₃)₃", "note": "F* + SiI(CH₃)₃ → I* + SiF(CH₃)₃. It's on the prepared surface, which can rebuild to a lower form. Its own record lists a doubt.", "r²SCAN+rVV10": -0.84, "HSE06-D3(BJ)": -0.73, "rev-vdW-DF2": -0.54, "RPBE": 0.78, "ωB97M-V": -0.77}, {"member": "SiI₄", "note": "F* + SiI₄ → I* + SiFI₃. It's on the prepared surface, which can rebuild to a lower form. Its own record lists a doubt.", "r²SCAN+rVV10": -0.71, "HSE06-D3(BJ)": -0.85, "rev-vdW-DF2": -0.51, "RPBE": 0.58}], "agreement": {"margin": 0.03, "all methods but RPBE": {"on_each_member's_sign": {"agree": 4, "disagree": 0}, "on_each_pair's_order": {"agree": 5, "disagree": 1}}, "all methods": {"on_each_member's_sign": {"agree": 0, "disagree": 4}, "on_each_pair's_order": {"agree": 3, "disagree": 3}}, "HSE06-D3(BJ) against r²SCAN+rVV10": {"on_each_member's_sign": {"agree": 4, "disagree": 0}, "on_each_pair's_order": {"agree": 5, "disagree": 1}, "mean_difference": -0.0225, "mean_absolute_difference_as_percent_of_the_mean_size": 10.6, "mean_absolute_difference_in_changes_between_members_as_percent_of_their_mean_size": 26.0}, "rev-vdW-DF2 against r²SCAN+rVV10": {"on_each_member's_sign": {"agree": 4, "disagree": 0}, "on_each_pair's_order": {"agree": 5, "disagree": 0, "too_close_to_tell": 1}, "mean_difference": 0.25, "mean_absolute_difference_as_percent_of_the_mean_size": 28.6, "mean_absolute_difference_in_changes_between_members_as_percent_of_their_mean_size": 21.0}, "ωB97M-V against r²SCAN+rVV10": {"on_each_member's_sign": {"agree": 3, "disagree": 0}, "on_each_pair's_order": {"agree": 3, "disagree": 0}, "mean_difference": 0.06, "mean_absolute_difference_as_percent_of_the_mean_size": 6.5, "mean_absolute_difference_in_changes_between_members_as_percent_of_their_mean_size": 4.7}, "RPBE against r²SCAN+rVV10": {"on_each_member's_sign": {"agree": 0, "disagree": 4}, "on_each_pair's_order": {"agree": 3, "disagree": 3}, "mean_difference": 1.36, "mean_absolute_difference_as_percent_of_the_mean_size": 155.1, "mean_absolute_difference_in_changes_between_members_as_percent_of_their_mean_size": 96.1}}}, {"quantity": "the reaction energy, in eV", "methods_and_checks": ["A model of a step in thermal atomic layer etching. Materials and reagents are varied systematically, so this pair needn't be a known or workable etch. A star marks what is bound to the surface. Each gas is the one written molecule, though some would condense or form dimers, as those of Al and Ga do strongly. Plane-wave PAW DFT on slabs in the DFT code, with no zero-point terms. A learned potential proposed the structures, r²SCAN+rVV10 converged them, and any other method is a single point on those. This sort missed our check against the temperatures at which chlorosilanes begin to exchange Cl for F on fluoride powders, which tests only an order. Over 14 cases, the path's highest point over the free reagent in r²SCAN+rVV10 put 16 of 22 like pairs (73%) in the measured order, where the mark was 75% and chance gives 50%. No other reagent or sort of surface was tested. Si(CH₃)₄, which doesn't react, lay above SiCl₄ on 5 of the 5 fluorides that have both values, where the mark was 5 of 6. No single step's measured barrier was found. RPBE has no dispersion term, so can put a state that dispersion binds, as it does a large adsorbed molecule, far too high. The methods' agreement is therefore also counted without it. A search with twice the effort and another seed led DFT to a highest saddle or a product over 0.1 eV lower in 8 of 28 repeated cases (by up to 1.19 eV), and to another sort of outcome in 3. On bare oxides alone, it found a lower one in 4 of 7. "], "members": [{"member": "BI₃", "note": "F* + BI₃ → I* + BFI₂. It's on the prepared surface, which can rebuild to a lower form. The surface after is in the lowest form that was found with the ligand on that atom, and not the path's own. Its own record lists a doubt.", "r²SCAN+rVV10": -1.67, "rev-vdW-DF2": -1.57, "RPBE": -1.24, "HSE06-D3(BJ)": -1.77, "ωB97M-V": -1.69}, {"member": "HI", "note": "F* + HI → I* + HF. It's on the prepared surface, which can rebuild to a lower form. The surface after is in the lowest form that was found with the ligand on that atom, and not the path's own. r²SCAN+rVV10 chose that product, and in RPBE the path's own is lower. Its own record lists a doubt.", "r²SCAN+rVV10": -0.89, "rev-vdW-DF2": -0.83, "RPBE": -0.53, "HSE06-D3(BJ)": -1.11, "ωB97M-V": -0.87}, {"member": "SiI(CH₃)₃", "note": "F* + SiI(CH₃)₃ → I* + SiF(CH₃)₃. It's on the prepared surface, which can rebuild to a lower form. The surface after is in the lowest form that was found with the ligand on that atom, and not the path's own. r²SCAN+rVV10 chose that product, and in RPBE the path's own is lower. Its own record lists a doubt.", "r²SCAN+rVV10": -1.42, "rev-vdW-DF2": -1.33, "RPBE": -0.99, "HSE06-D3(BJ)": -1.49, "ωB97M-V": -1.39}, {"member": "SiI₄", "note": "F* + SiI₄ → I* + SiFI₃. It's on the prepared surface, which can rebuild to a lower form. The surface after is in the lowest form that was found with the ligand on that atom, and not the path's own. r²SCAN+rVV10 chose that product, and in RPBE the path's own is lower. Its own record lists a doubt.", "r²SCAN+rVV10": -1.46, "rev-vdW-DF2": -1.34, "RPBE": -1.01, "HSE06-D3(BJ)": -1.49, "ωB97M-V": -1.45}], "agreement": {"margin": 0.03, "all methods but RPBE": {"on_each_member's_sign": {"agree": 4, "disagree": 0}, "on_each_pair's_order": {"agree": 5, "disagree": 0, "too_close_to_tell": 1}}, "all methods": {"on_each_member's_sign": {"agree": 4, "disagree": 0}, "on_each_pair's_order": {"agree": 5, "disagree": 0, "too_close_to_tell": 1}}, "rev-vdW-DF2 against r²SCAN+rVV10": {"on_each_member's_sign": {"agree": 4, "disagree": 0}, "on_each_pair's_order": {"agree": 5, "disagree": 0, "too_close_to_tell": 1}, "mean_difference": 0.0925, "mean_absolute_difference_as_percent_of_the_mean_size": 6.8, "mean_absolute_difference_in_changes_between_members_as_percent_of_their_mean_size": 8.0}, "HSE06-D3(BJ) against r²SCAN+rVV10": {"on_each_member's_sign": {"agree": 4, "disagree": 0}, "on_each_pair's_order": {"agree": 5, "disagree": 0, "too_close_to_tell": 1}, "mean_difference": -0.105, "mean_absolute_difference_as_percent_of_the_mean_size": 7.7, "mean_absolute_difference_in_changes_between_members_as_percent_of_their_mean_size": 25.2}, "ωB97M-V against r²SCAN+rVV10": {"on_each_member's_sign": {"agree": 4, "disagree": 0}, "on_each_pair's_order": {"agree": 6, "disagree": 0}, "mean_difference": 0.01, "mean_absolute_difference_as_percent_of_the_mean_size": 1.5, "mean_absolute_difference_in_changes_between_members_as_percent_of_their_mean_size": 6.7}, "RPBE against r²SCAN+rVV10": {"on_each_member's_sign": {"agree": 4, "disagree": 0}, "on_each_pair's_order": {"agree": 5, "disagree": 0, "too_close_to_tell": 1}, "mean_difference": 0.417, "mean_absolute_difference_as_percent_of_the_mean_size": 30.7, "mean_absolute_difference_in_changes_between_members_as_percent_of_their_mean_size": 11.3}}}]}